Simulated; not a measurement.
{"formula": "Cr2MnB2", "space_group": "P4/mbm", "property": "Bader charges", "method": {"name": "r²SCAN, with Bader's analysis of the density", "program": "our DFT code", "known_error": "In our tests on over 100 crystals, our DFT code's and VASP's mean charges of an element differed by 0.01 e in the median, and by about 0.3 e at most, in perchlorates, where our DFT code's match a calculation with all the electrons."}, "notes": ["A Bader charge is not an oxidation state: in a salt it's usually smaller, and in an alloy it also counts how the atoms share the space.", "Our own script averages the atoms' charges, and gives any maximum of the density on a bond between two like atoms of a non-metal or metalloid to those atoms.", "Electrons between the atoms, as in an electride, count as an atom's unless the density has a maximum there.", "The remaining notes are on the crystal's structure and ground state.", "r²SCAN puts the magnetic metals Cr, Fe and Co too low in energy beside many of their compounds, so one that has been made can seem unstable, most of all where that element is among its competing phases.", "r²SCAN can give a metal moments that are too large, or that the real one lacks, and can choose the wrong order."], "values": {"mean_charges_e": {"Cr": 0.78, "Mn": 0.38, "B": -0.97}, "mean_basin_volumes_Å3": {"Cr": 8.9, "Mn": 9.8, "B": 8.7}}, "structure": {"cell": {"a": 5.533, "c": 2.934}, "sites": [["Cr", "4g", 0.1765, 0.6765, 0], ["Mn", "2b", 0, 0, 0.5], ["B", "4h", 0.3858, 0.8858, 0.5]], "relaxed_in": "r²SCAN", "starting_structure": "a calculated one from the Alexandria database"}, "ground_state": {"method": "r²SCAN", "program": "our DFT code", "energy_above_hull_meV_per_atom": 10, "magnetic_order": "antiferromagnetic"}, "run_times": {"this_property": ["Our DFT code, r²SCAN single point with Bader charges (20 atoms, 500 k-points, spin-polarised): 48 s on 16 vCPUs (AMD EPYC)."]}}